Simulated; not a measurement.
{"formula": "BaAl2O4", "space_group": "P6_3", "property": "point defect", "of": {"defect": "Mg on Al's site", "site": ["Al", "2b", "1/3", "2/3", 0.8009]}, "method": {"name": "r²SCAN supercell at one k-point, searched from several starting structures in PBEsol, corrected for its size, and set against HSE06's band edges", "program": "VASP 6.6.1, with our DFT code for the band edges and the permittivity, and pydefect 0.10.1 for the correction", "known_error": "Twenty-four acceptors' levels were 0.26 eV from measured ones on average, and mostly too deep, and localised holes were up to 0.8 eV too deep; formation energies were 0.5 eV off for Schottky and Frenkel pairs, nearly all in halides, and a like calculation of neutral oxygen vacancies was 0.8 eV off."}, "notes": ["This Mg has no valence electron left to give once the defect's charge is −1, so at +1 the further holes are on the host's atoms, some of which may have formed a new bond. Only the nearest neighbours are listed, so longer bonds may be left out. HSE06 often makes so wide a gap too narrow, by a few tenths of an eV or, in the widest, by over 2 eV, so levels may lie further from one edge or both than is given, and one just inside the true gap may be missed. The edges' error also passes into the formation energies of charged states, and of those with a shallow or localised carrier.", "The remaining notes are on the crystal's structure and ground state.", "The gap in r²SCAN is typically 20 to 30% too narrow, by our tests."], "caution": "Some of these results are doubtful; see the notes after them.", "structure": {"cell": {"a": 10.458, "c": 8.789}, "sites": [["Ba", "2a", 0, 0, 0], ["Ba", "6c", 0.0077, 0.5009, 0.0121], ["Al", "2b", "1/3", "2/3", 0.2018], ["Al", "2b", "1/3", "2/3", 0.8009], ["Al", "6c", 0.1539, 0.3281, 0.7048], ["Al", "6c", 0.1552, 0.3311, 0.3181], ["O", "2b", "1/3", "2/3", 1.0013], ["O", "6c", -0.0031, 0.8197, 0.7342], ["O", "6c", -0.0004, 0.3136, 0.8006], ["O", "6c", 0.1112, 0.3212, 0.5114], ["O", "6c", 0.1818, 0.6846, 0.7439], ["O", "6c", 0.1792, 0.5009, 0.2565]], "relaxed_in": "r²SCAN", "starting_structure": "a measured one from the Crystallography Open Database"}, "values": {"host_band_gap_eV": 5.8, "stable_charges": [1, 0, -1], "transition_levels": [{"charges": "+1/0", "above_valence_band_eV": null, "below_conduction_band_eV": null}, {"charges": "0/-1", "above_valence_band_eV": 1.59, "below_conduction_band_eV": 4.21, "kind": "hole localised at the defect"}], "formation_energy_with_fermi_level_at_valence_band_top_eV": {"+1": 1.67, "0": 1.8, "-1": 3.39}, "formation_energy_with_fermi_level_in_mid_gap_eV": 0.49, "growth_for_these_energies": {"favours_the_defect": "most", "chemical_potentials_from_elements_at_0_K_eV": {"Mg": -4.85, "Al": -7.09}, "in_equilibrium_with": ["O₂ gas at 1000 K and 1 bar", "solid Ba₃Al₄O₉ (structure by analogy)", "solid MgO from the Materials Project"]}, "unpaired_electrons": {"+1": 0, "0": 1, "-1": 0}, "capture_of_a_carrier": {"charge_before": 0, "captures": "electron", "zero_phonon_line_eV": 4.21, "relaxation_energy_eV": 1.37, "mean_phonon_energy_meV": 58, "huang_rhys_factor": 23.7, "classical_barrier_to_nonradiative_capture_eV": 1.48, "emission_peak_if_radiative_eV": 2.84, "emission_width_at_300_K_eV": 0.74}}, "ground_state": {"method": "r²SCAN", "program": "our DFT code", "energy_above_hull_meV_per_atom": 0, "magnetic_order": "none"}, "notes_on_the_results": {"notes": ["Charges from +3 to −1 were calculated, in a supercell of 112 atoms whose images lie 10.5 Å apart. There, at one mean-value k-point, away from Γ, VASP relaxed 18 defect structures with PBEsol, and then, with r²SCAN, the best at each charge that the defect held. A relaxation stops, often at its first step in the second functional, once it is predicted to gain under 4 meV more in the first or 8 meV in the second, and that gain is counted. One that runs out of steps may have up to 50 meV left. The size correction (after Kumagai and Oba) uses a static permittivity of 10.6 to 10.8 by axis. Of three sites it is on the one that is lowest at a charge of −1, by 0.18 and 0.23 eV in PBEsol. Its other charges were started only there, and on another site its levels may differ. Of the four sites that Al has, only three were calculated.", "Aligned by the mean electrostatic potential, HSE06's valence-band top lies 0.81 eV below r²SCAN's, and its conduction-band bottom 0.26 eV above r²SCAN's, whose gap is 4.74 eV with the supercell's settings. Unless it is said below, a deep level stays put while those edges move, so its depth changes by that edge's shift.", "The level (+1/0) isn't settled, since if the localised hole comes out too deep, it comes out too near the valence band. The crossing (+1/−1) doesn't depend on that, and lies 0.86 eV above the valence-band top. At the level (0/−1) the hole is localised on a single O (one with 1 Al, 2 Ba and 1 Mg neighbours). Its energy is taken from the orbital that it empties, in the distorted cell with that orbital filled, since r²SCAN would spread it out, and moves with the valence-band top from r²SCAN to HSE06.", "At a charge of −1, it has 4 O at 1.92 Å, where Al had 4 O at 1.76 Å. At a charge of +1, it has 4 O at 1.86 to 2.06 Å, where Al had 4 O at 1.76 Å, and lies 0.4 Å off the site, and 3 O atoms have moved 1.0 to 1.2 Å off their sites. At a charge of 0 the defect has the localised hole. 75% of its orbital is on one O, with 15% on another O nearby. The first O's bond to Al, of 1.74 Å, lengthens by 0.05 Å, its bond to Mg, of 1.92 Å, lengthens by 0.06 Å, and its 2 bonds to Ba, of 2.67 to 2.84 Å, lengthen by between 0.15 and 0.46 Å. The O moves 0.26 Å relative to those neighbours.", "At a charge of 0 the defect can capture an electron from the conduction-band bottom, which frees 4.21 eV. The atoms then move, by 4.5 amu^½ Å in mass-weighted distance, and give 1.37 eV to phonons, so the emission peaks at 2.84 eV. Of that relaxation, 0.34 eV is the correction for the cell's size, mostly for the ions' polarisation beyond it. The motion and its forces are only those within the cell. By the forces that set off that motion, the phonons' mean energy is 58 meV, and so the Huang–Rhys factor is 24. That makes the band 0.66 eV wide at half its height in the cold, and 0.74 eV at 300 K. The two states' parabolas cross 1.5 eV up, which is the classical barrier to capture without light. Any error in HSE06's gap passes into these energies. Stiff modes rule the phonons' mean energy, so the Huang–Rhys factor is a lower bound. In our tests in GaN, this method's emission peaks were 0.15 to 0.9 eV too low.", "By this method a hole also traps itself in the perfect crystal, by 0.84 eV, so no more than the rest of its depth binds it to the defect.", "These numbers aren't settled, and are only for information. Counted from the valence-band top, the runs put the level (+1/0) at 0.13 eV.", "O₂ is taken as no richer than at 1000 K and 1 bar, and all else is at 0 K. With the Fermi level less than 2.41 eV below the conduction-band bottom its energy is below zero, so it would form until it had pushed the Fermi level back."]}, "run_times": {"this_property": ["Our DFT code, r²SCAN single point (56 atoms, 3×3×3 k-mesh): 14 s on 16 vCPUs (AMD EPYC).", "Our DFT code, HSE06 single point with band energies (56 atoms, 12 k-points, bands at 1 k-point): 3.6 min on 32 vCPUs (AMD EPYC).", "Our DFT code, r²SCAN single point with band energies (56 atoms, 36 k-points, bands at 4 k-points): 24 s on 16 vCPUs (AMD EPYC).", "Our DFT code, r²SCAN DFPT Γ-point phonons, permittivity and Born charges with their ground state (56 atoms, 3×3×3 k-mesh, further k-points of its own for the field's response): 6.1 min on 16 vCPUs (AMD EPYC).", "pydefect, finite-size charge corrections, 26 runs: 2 to 5 s each on 4 vCPUs, summing to 80 s.", "Its runs, timed or not, include those on the perfect crystal, and any on an element, but not those behind its hull of competing phases."]}}